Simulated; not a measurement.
{"formula": "Fe3Ni4", "space_group": "I4/mmm", "property": "electric field gradients and quadrupole couplings", "method": {"name": "r²SCAN", "program": "our DFT code", "known_error": "In our tests on 74 crystals, none a known magnet or with a U, 83 quadrupole couplings lay typically 10% from the measured ones, but small ones can be far off, and in four salts with nearly degenerate d orbitals Fe's Mössbauer splittings were mostly 1.6 to 3 times too large."}, "notes": ["The gradients are for atoms at rest. Vzz is the tensor's principal value of largest size. A coupling is the size of eQVzz/h, for the isotope's tabulated quadrupole moment Q (Stone, IAEA, INDC(NDS)-0833, 2021). A site's number counts its element's sites in the structure's order.", "The gradients are those of the magnetic state, whose order, uneven filling of the orbitals or slight distortion can give a site a gradient or an asymmetry that the structure's symmetry forbids. Where it makes a site's atoms differ, the largest is given. An NQR line leaves out the hyperfine field of that order, which would split it.", "The remaining notes are on the crystal's structure and ground state.", "r²SCAN puts the magnetic metals Cr, Fe and Co too low in energy beside many of their compounds, so one that has been made can seem unstable, most of all where that element is among its competing phases.", "r²SCAN can give a metal moments that are too large, or that the real one lacks, and can choose the wrong order."], "caution": "Some of these results are doubtful; see the notes after them.", "structure": {"cell": {"a": 2.864, "c": 19.102}, "sites": [["Fe", "2a", 0, 0, 0], ["Fe", "4e", 0, 0, 0.2892], ["Ni", "4e", 0, 0, 0.1429], ["Ni", "4e", 0, 0, 0.4316]], "relaxed_in": "r²SCAN", "starting_structure": "a calculated one from the Alexandria database"}, "values": {"sites": {"Fe1": {"Vzz_1e21_V_per_m2": 1.55, "asymmetry": 0.0}, "Fe2": {"Vzz_1e21_V_per_m2": 0.65, "asymmetry": 0.0}, "Ni1": {"Vzz_1e21_V_per_m2": -4.13, "asymmetry": 0.0, "Vzz_axis": "along c", "isotope": "61Ni", "quadrupole_coupling_size_MHz": 16.2, "highest_NQR_line_MHz": 8.1}, "Ni2": {"Vzz_1e21_V_per_m2": -5.16, "asymmetry": 0.0, "Vzz_axis": "along c (towards a neighbouring Ni)", "isotope": "61Ni", "quadrupole_coupling_size_MHz": 20.2, "highest_NQR_line_MHz": 10.1}}}, "ground_state": {"method": "r²SCAN", "program": "our DFT code", "energy_above_hull_meV_per_atom": 84, "magnetic_order": "ferromagnetic"}, "notes_on_the_results": {"notes": ["By Löwdin's projections, Ni1's d orbitals hold 8.84 electrons, and dxy + dx²−y² − (dxz + dyz)/2 − dz² is −0.08, with z along the axis of Vzz; Ni2's d orbitals hold 8.86 electrons, and dxy + dx²−y² − (dxz + dyz)/2 − dz² is −0.11, with z along the axis of Vzz. These counts move charge from anions to cations, so they compare only between sites with like neighbours, and to about 0.03 electron. A positive imbalance makes Vzz more positive, but uneven p orbitals, which aren't counted, often outweigh it.", "The gradient at Ni1 and Ni2 is less sure than the known error says. In our repeats of gradients over 0.3 × 10²¹ V/m² that passed our other checks, our DFT code's and VASP's sizes differed by over a quarter at 17 of 48 sites of Ni and 12 of 44 of Ir, against 4% of all others.", "At Fe1 and Fe2, a coarser mesh of k-points may change the gradient by up to a quarter, or by 0.04 × 10²¹ V/m² where it is small.", "The remaining notes are on the crystal's structure and ground state.", "Another structure of this formula, one from Alexandria in space group Immm, lies 62 meV per atom below the crystal."]}, "run_times": {"this_property": ["Our DFT code, r²SCAN single point with electric field gradients, 2 runs (7 atoms, spin-polarised): 64 s (5,400 k-points) and 69 s (2,592 k-points) on 16 vCPUs (AMD EPYC).", "Our DFT code, r²SCAN single point (7 atoms, 1,152 k-points, spin-polarised): 82 s on 4 vCPUs (AMD EPYC).", "Together these used 41 vCPU-minutes."]}}